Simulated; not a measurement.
{"formula": "FeP4", "space_group": "C2/c", "property": "band gap", "method": {"name": "HSE06, without phonons or spin–orbit coupling, but for the values that name the coupling", "program": "dft", "known_error": "In our tests on eight compounds of Cr, Fe, Co or Ni without moments, HSE06's gap was always wider than the measured one, by 0.5 to 2.3 eV, about as much as it lay above plain r²SCAN's."}, "notes": ["If this gap lies between the filled and the empty d levels of Fe, HSE06 may overstate it, since in pyrite it sets such levels over 1 eV farther apart than GW does (Zhang and Jiang, 2021, Front. Chem. 9, 747972).", "HSE06's band edges were sought on its k-mesh, at points where the ground state's bands lie at or near their edges, and where its own levels pointed to a narrower gap. So a place that symmetry doesn't fix is usually taken from those bands, and is only rough.", "Coordinates of k are in the reciprocal axes of the conventional cell.", "The remaining notes are on the crystal's structure and ground state.", "A crystal with this formula and space group has been made, but this one began from another, predicted structure, and needn't have the same arrangement of atoms.", "r²SCAN puts the magnetic metals Cr, Fe and Co too low in energy beside many of their compounds, so one that has been made can seem unstable, most of all where that element is among its competing phases."], "values": {"band_gap_eV": 1.91, "gap_type": "indirect", "valence_top_at": "zone-boundary point k = (0.5, 0.5, 0)", "conduction_bottom_at": "zone-boundary point k = (0, 1, 0)", "least_direct_gap_eV": 2.18, "least_direct_gap_at": "near k = (0.46, 0, 0.08)", "band_gap_with_spin_orbit_eV": 1.91}, "measured": ["Measured on FeP4 (monoclinic, P21/c): band gap 0.32 eV (300 K, thermal gap, twice the resistivity activation energy, resistivity vs temperature)."], "structure": {"cell": {"a": 5.044, "b": 10.387, "c": 6.044, "beta": 113.4}, "sites": [["Fe", "4e", 0, 0.0869, 0.25], ["P", "8f", 0.2325, 0.2648, 0.8143], ["P", "8f", 0.2438, 0.4316, 0.3368]], "relaxed_in": "r²SCAN", "starting_structure": "a calculated one from the Alexandria database"}, "ground_state": {"method": "r²SCAN", "program": "dft", "energy_above_hull_meV_per_atom": 14, "band_gap_eV": 1.03, "magnetic_order": "none"}, "notes_on_the_results": {"notes": ["Spin–orbit coupling doesn't change the gap in r²SCAN on this structure, and so is taken not to change HSE06's.", "The remaining notes are on the crystal's structure and ground state.", "The crystal lies 14 meV per atom above another structure of this formula, a measured one (COD 1539808) in space group C2/c too but with its atoms arranged differently."]}, "run_times": {"this_property": ["HSE06 single point with band energies (10 atoms, 108 k-points, bands at 9 k-points): 17 s on 16 vCPUs (AMD EPYC).", "r²SCAN+SOC single point with band energies (10 atoms, 80 k-points, with a search for the band edges over many further k-points): 10 s on 16 vCPUs (AMD EPYC).", "Together these used 7.2 vCPU-minutes.", "Of these, the runs added for a study of the band edges with spin–orbit coupling (methods run: r²SCAN+SOC) used 2.7 vCPU-minutes.", "A calculation may also rest on runs that weren't added for it."]}}